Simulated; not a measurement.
{"material": "amorphous In₄₉Sn₃₆Ga₁₅ oxide", "family": "amorphous oxide semiconductors", "design": {"base": "In", "second": "Sn", "second_percent": 36, "third": "Ga", "third_percent": 15, "fourth": null, "fourth_percent": 0}, "nominal_atomic_percent": {"Ga": 5.6, "In": 18.28, "O": 62.69, "Sn": 13.43}, "method": "One cell of this glass, which learned potentials quenched from the melt and DFT then relaxed. One cell's values scatter about the glass's. Springs kept the hot anions from pairing. So fast a quench leaves more disorder than a real glass has, and the composition may really crystallise or unmix. VASP then calculated the cells in r²SCAN+rVV10 at one k-point, without spin. A cell counts as relaxed if no force is over 0.15 eV/Å. A learned potential proposes how the ions follow a strain or a field, and directions in which it slides are pinned. That can leave one cell's modulus a fifth too high. The moduli are Voigt's averages, an upper bound. Neighbours are counted within 1.32 times the cation's usual distance to its three nearest anions, and their means are over the cations. The mean bond length averages each kind of bond's median. The formation energy is from the elements' crystals and molecules, whose runs had their own cutoff and k-meshes, with no correction. The electrons' responses are plain r²SCAN's. The spectrum is of independent electrons on a finer mesh, with the empty bands raised by HSE06's shift. Tauc's line is fitted where α is 30,000 to 200,000 per cm, and no gap is given where it ends well below the cells' lowest transitions. The index is at 633 nm, from ε∞ in a finite field, with that spectrum's dispersion.", "check_against_measurements": {"summary": "Against measurements on dense films and bulk glasses of oxides and oxynitrides, this method's mean error, and its root-mean-square error in a change, were: density 1% low and 5% (45 cases); Young's modulus 18% low and 21% (29 cases); index 1% high and 3% (34 cases); dielectric constant κ 3% low and 37% (76 cases); Tauc gap 13% low and 23% (31 cases, and 1 with no value). Over amorphous materials of all sorts, they were 1% high and 2% for 50 bond lengths, and 1% high and 13% for 53 coordination numbers. No formation energy or thermal conductivity was compared.", "properties": {"density": {"bar": "met", "least_change_taken_as_resolved": "12%"}, "Young's modulus": {"bar": "missed, with an error in a change of 21% (23% among films), against a bar of 11% and 64% for predicting no change", "least_change_taken_as_resolved": "26%"}, "refractive index": {"bar": "missed, with an error in a change of 4.1% among films, against a bar of 3.5% and 19% for predicting no change", "least_change_taken_as_resolved": "7%"}, "dielectric constant κ": {"bar": "missed, with an error in a change of 37% (45% among films), against a bar of 15% and 90% for predicting no change", "least_change_taken_as_resolved": "57%"}, "mean bond length": {"bar": "missed, with an error in a change of 2.7% among films, against a bar of 2% and 22% for predicting no change", "least_change_taken_as_resolved": "4%"}, "mean coordination number": {"bar": "missed, with an error in a change of 13% (15% among films), against a bar of 10% and 69% for predicting no change", "least_change_taken_as_resolved": "17%"}}}, "atoms_in_the_cell": {"Ga": 6, "In": 18, "O": 62, "Sn": 13}, "density_g_per_cm3": 6.539, "youngs_modulus_gpa": 110.332, "mean_coordination": 5.459, "mean_bond_length_angstrom": 2.087, "formation_energy_ev_per_atom": -1.799, "bulk_modulus_gpa": 122.127, "shear_modulus_gpa": 40.881, "failures": [], "structure_from_the_learned_potential": {"cubic_cell_side_angstrom": 10.858, "positions_angstrom": {"Ga": [[8.723, 8.418, 1.263], [6.946, 2.839, 0.366], [6.653, 5.963, 0.641], [0.134, 9.989, 6.826], [2.341, 4.491, 0.855], [1.608, 1.489, 9.646]], "In": [[9.585, 8.21, 4.1], [10.047, 5.616, 1.165], [4.031, 9.707, 2.862], [1.169, 10.613, 3.575], [8.968, 0.834, 5.244], [6.702, 1.067, 3.353], [9.119, 1.327, 8.642], [4.093, 5.86, 9.158], [4.083, 1.702, 1.509], [6.501, 7.402, 3.607], [6.483, 10.527, 10.684], [6.333, 10.756, 6.893], [1.831, 6.875, 3.278], [4.776, 4.374, 3.206], [6.852, 3.336, 6.339], [4.088, 7.731, 0.494], [1.293, 7.454, 8.189], [0.874, 9.11, 0.527]], "O": [[1.796, 1.225, 4.924], [5.119, 1.806, 6.63], [5.703, 6.881, 10.27], [6.117, 0.687, 8.911], [7.7, 2.564, 4.651], [8.244, 9.355, 10.599], [9.851, 3.35, 1.461], [6.681, 3.564, 8.4], [4.598, 9.708, 10.628], [3.949, 4.07, 8.042], [5.172, 2.587, 10.751], [1.788, 10.489, 10.089], [7.469, 4.492, 10.687], [8.047, 1.368, 10.827], [7.967, 8.788, 2.886], [7.18, 10.635, 4.911], [10.414, 7.962, 1.957], [5.678, 0.263, 1.754], [5.296, 6.179, 7.4], [5.398, 7.954, 5.344], [10.329, 3.351, 4.673], [3.398, 1.169, 9.021], [8.026, 7.157, 5.183], [2.792, 3.449, 5.608], [3.031, 7.964, 9.37], [10.439, 9.957, 4.893], [10.646, 1.353, 10.154], [1.893, 5.649, 8.957], [0.393, 4.667, 6.762], [7.87, 1.409, 7.002], [1.125, 5.501, 1.81], [8.297, 4.918, 6.627], [7.451, 9.052, 7.572], [9.837, 10.3, 8.293], [2.789, 6.96, 6.575], [9.581, 3.308, 8.495], [8.316, 6.705, 0.834], [2.357, 8.833, 4.208], [4.621, 9.566, 7.444], [1.956, 9.59, 7.204], [5.202, 8.235, 2.23], [2.421, 8.278, 1.664], [9.031, 5.31, 3.405], [6.157, 5.69, 2.4], [8.01, 6.769, 8.489], [2.753, 0.325, 2.271], [10.42, 8.097, 7.165], [5.475, 4.48, 5.214], [10.761, 8.053, 9.886], [10.075, 5.332, 9.896], [4.242, 10.529, 4.882], [10.576, 1.091, 6.521], [1.631, 3.264, 10.513], [4.846, 2.149, 3.617], [3.256, 3.481, 2.077], [3.436, 5.81, 4.118], [6.95, 2.981, 2.184], [8.963, 1.242, 2.94], [1.315, 2.494, 8.048], [0.047, 10.657, 1.774], [0.145, 6.774, 4.623], [3.672, 5.616, 0.355]], "Sn": [[0.872, 2.733, 6.068], [9.835, 1.351, 1.075], [8.763, 3.368, 3.157], [9.104, 8.505, 8.788], [3.418, 9.949, 9.017], [6.805, 7.31, 6.816], [8.313, 4.809, 8.827], [0.583, 4.183, 8.902], [4.959, 2.404, 8.685], [3.74, 1.646, 5.174], [9.85, 5.291, 5.371], [3.53, 8.777, 5.924], [3.83, 5.227, 6.124]]}}, "structure_relaxed_by_dft": {"cubic_cell_side_angstrom": 10.843, "positions_angstrom": {"Ga": [[8.735, 8.438, 1.268], [6.921, 2.85, 0.373], [6.657, 5.977, 0.625], [0.136, 9.993, 6.822], [2.332, 4.473, 0.857], [1.588, 1.467, 9.611]], "In": [[9.57, 8.209, 4.111], [10.031, 5.609, 1.146], [4.044, 9.695, 2.856], [1.162, 10.595, 3.572], [8.964, 0.836, 5.241], [6.694, 1.057, 3.348], [8.999, 1.309, 8.69], [4.083, 5.834, 9.143], [4.05, 1.689, 1.489], [6.504, 7.375, 3.602], [6.458, 10.502, 10.68], [6.323, 10.738, 6.872], [1.831, 6.867, 3.269], [4.782, 4.36, 3.189], [6.841, 3.328, 6.333], [4.086, 7.71, 0.495], [1.281, 7.419, 8.18], [0.882, 9.092, 0.531]], "O": [[1.797, 1.236, 4.898], [5.106, 1.789, 6.627], [5.698, 6.887, 10.229], [6.158, 0.698, 8.907], [7.693, 2.563, 4.644], [8.231, 9.354, 10.576], [9.846, 3.363, 1.463], [6.672, 3.558, 8.403], [4.568, 9.7, 10.62], [3.949, 4.051, 8.019], [5.147, 2.588, 10.737], [1.756, 10.453, 10.041], [7.484, 4.494, 10.675], [8.027, 1.366, 10.84], [7.953, 8.786, 2.89], [7.183, 10.608, 4.901], [10.421, 7.971, 1.979], [5.66, 0.262, 1.75], [5.284, 6.165, 7.388], [5.39, 7.938, 5.33], [10.335, 3.379, 4.644], [3.404, 1.153, 9.019], [8.026, 7.139, 5.197], [2.786, 3.456, 5.598], [3.017, 7.937, 9.359], [10.429, 9.942, 4.893], [10.608, 1.332, 10.132], [1.897, 5.617, 8.948], [0.373, 4.666, 6.764], [7.856, 1.41, 6.979], [1.117, 5.499, 1.802], [8.296, 4.894, 6.625], [7.431, 9.043, 7.563], [9.787, 10.299, 8.264], [2.778, 6.952, 6.562], [9.559, 3.271, 8.515], [8.322, 6.723, 0.822], [2.351, 8.819, 4.205], [4.623, 9.54, 7.442], [1.965, 9.593, 7.187], [5.201, 8.209, 2.228], [2.427, 8.259, 1.661], [8.994, 5.323, 3.402], [6.157, 5.679, 2.385], [7.998, 6.758, 8.471], [2.739, 0.307, 2.256], [10.404, 8.078, 7.15], [5.477, 4.474, 5.201], [10.741, 8.041, 9.873], [10.07, 5.339, 9.861], [4.237, 10.517, 4.883], [10.577, 1.103, 6.5], [1.616, 3.235, 10.505], [4.839, 2.139, 3.609], [3.23, 3.459, 2.095], [3.438, 5.799, 4.099], [6.927, 2.995, 2.194], [8.959, 1.246, 2.934], [1.34, 2.488, 8.017], [0.056, 10.654, 1.764], [0.151, 6.763, 4.614], [3.689, 5.586, 0.364]], "Sn": [[0.87, 2.74, 6.046], [9.834, 1.365, 1.077], [8.749, 3.376, 3.157], [9.089, 8.493, 8.772], [3.401, 9.919, 8.997], [6.782, 7.307, 6.814], [8.313, 4.798, 8.809], [0.577, 4.159, 8.887], [4.953, 2.395, 8.674], [3.734, 1.651, 5.163], [9.827, 5.305, 5.365], [3.525, 8.766, 5.912], [3.826, 5.224, 6.104]]}}, "run_times": ["melt and quench on the learned potential PET-MAD-S 1.6 (with VASP's single points, to correct its pressure), 6 runs (99 to 102 atoms): 2,735 to 3,733 s each on 16 vCPUs (AMD EPYC, Intel Xeon).", "r²SCAN+rVV10 relaxation in VASP, 6 runs (99 to 102 atoms): 833 to 9,013 s each on 16 vCPUs (AMD EPYC, Intel Xeon).", "r²SCAN response to a field in VASP, 4 runs (99 to 102 atoms): 2,077 to 4,567 s each on 16 vCPUs (AMD EPYC, Intel Xeon).", "r²SCAN+rVV10 force constants in VASP, 4 runs (99 to 102 atoms): 833 to 4,511 s each on 16 vCPUs (AMD EPYC, Intel Xeon).", "r²SCAN+rVV10 elastic constants in VASP, 5 runs (99 to 102 atoms): 2,340 to 2,957 s each on 16 vCPUs (AMD EPYC, Intel Xeon).", "HSE06 levels in VASP, 4 runs (99 to 102 atoms): 317 to 394 s each on 16 vCPUs (AMD EPYC).", "r²SCAN optical spectrum in VASP, 4 runs (99 to 102 atoms): 913 to 1,437 s each on 16 vCPUs (AMD EPYC, Intel Xeon).", "r²SCAN+rVV10 elastic constants in VASP, with no result: 1,688 s on 16 vCPUs (AMD EPYC)."]}